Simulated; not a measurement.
{"formula": "As2O5", "space_group": "P4_12_12", "property": "point defect", "of": {"defect": "Si on As's site", "site": ["As", "4a", 0.7159, 0.7159, 0]}, "method": {"name": "DD-RSH-CAM supercell at one k-point, with the atoms held where r²SCAN left them after a search in PBEsol, and corrected for its size", "program": "VASP 6.6.1, with our DFT code for the band gap and the permittivities, and pydefect 0.10.1 for the correction", "known_error": "Four deep acceptors' levels were 0.4 to 1.2 eV deeper than measured."}, "notes": ["Charges from +1 to −1 were calculated, in a supercell of 84 atoms whose images lie 9.8 Å apart. There, at one mean-value k-point, away from Γ, VASP relaxed twelve defect structures with PBEsol, and then, with r²SCAN, the best at each charge that the defect held. A relaxation stops, often at its first step in the second functional, once it is predicted to gain under 4 meV more in the first or 8 meV in the second, and that gain is counted. One that runs out of steps may have up to 50 meV left. The size correction (after Kumagai and Oba) uses a static permittivity of 8.1 to 10.7 by axis. Of two sites it is on the one that is lowest at a charge of −1, by 0.13 eV in PBEsol. Its other charges were started only there, and on another site its levels may differ.", "VASP then ran DD-RSH-CAM on four of the defect's structures and on the perfect cell, with the atoms held. Those are the states that were stable in r²SCAN or might become so, and the hybrid hasn't tested any other charge. The valence-band top is the perfect cell's highest level, moved by r²SCAN's step from its k-point to the true top, and the gap of 5.8 eV is DD-RSH-CAM's by our DFT code. DD-RSH-CAM's share of exact exchange falls from 100% at short range to 30% at long range, which is the inverse of the crystal's electronic permittivity, and is half way between at 0.3 Å.", "This Si has no valence electron left to give once the defect's charge is −1, so at +1 the further holes are on the host's atoms. Only the nearest neighbours are listed, so longer bonds may be left out.", "The remaining notes are on the crystal's structure and ground state.", "A measured crystal that otherwise matches it is reported with a distortion to a lower symmetry, which the calculated one lacks.", "The gap in r²SCAN is typically 20 to 30% too narrow, by our tests."], "caution": "Some of these results are doubtful; see the notes after them.", "structure": {"cell": {"a": 8.609, "c": 4.634}, "sites": [["As", "4a", 0.0978, 0.0978, 0], ["As", "4a", 0.7159, 0.7159, 0], ["O", "4a", 0.4444, 0.4444, 0], ["O", "8b", 0.0244, 0.7552, 0.6742], ["O", "8b", 0.1554, 0.264, 0.7692]], "relaxed_in": "r²SCAN", "starting_structure": "a measured one from the Crystallography Open Database"}, "values": {"host_band_gap_eV": 5.84, "stable_charges": [1, 0, -1], "further_charges_may_be_stable": true, "transition_levels": [{"charges": "+1/0", "above_valence_band_eV": 0.67, "below_conduction_band_eV": 5.17}, {"charges": "0/-1", "above_valence_band_eV": 2.28, "below_conduction_band_eV": 3.56}]}, "ground_state": {"method": "r²SCAN", "program": "our DFT code", "energy_above_hull_meV_per_atom": 0, "magnetic_order": "none"}, "notes_on_the_results": {"notes": ["As the Fermi level rises through the gap, the defect's charge goes from +1 to 0, then −1. (+1/0) lies 0.67 eV above the valence-band top and 5.17 eV below the conduction-band bottom. (0/−1) lies 2.28 eV above the valence-band top and 3.56 eV below the conduction-band bottom.", "Counting from the valence-band top, the study from r²SCAN's energies, in HSE06's gap of 3.7 eV, has (0/−1) at 1.28 eV. That puts (0/−1) 2.41 eV below HSE06's conduction-band bottom. That study's energy at a charge of 0 isn't plain r²SCAN's, whose self-interaction tends to spread a carrier. The trapped hole's energy is taken from its orbital, as calculated in the same structure without that carrier.", "At a charge of −1, it has 4 O at 1.61 to 1.63 Å, where As had 4 O at 1.68 to 1.70 Å. At a charge of 0, with one unpaired electron and 77% of the atoms' spin on one O, it has 4 O at 1.59 to 1.68 Å, where As had 4 O at 1.68 to 1.70 Å. At a charge of +1, it has 5 O at 1.59 to 1.87 Å, where As had 4 O at 1.68 to 1.70 Å, and lies 0.9 Å off the site, and one O atom has moved 1.4 Å off its site, and two O have formed a bond of 1.53 Å.", "At a charge of +1, DD-RSH-CAM leaves a force of 2.0 eV/Å, net of any in the perfect cell, on an atom, so that state might gain up to some tenths of an eV by relaxing. With self-interaction taken out, the study in r²SCAN traps a hole 1.28 eV from the valence-band top, at a charge of 0. Methods can differ by half an eV or more on such a carrier, even on one structure.", "No starting structure put a second hole into the first one's distortion, so a state with two may lie lower than any here, which would deepen its level or add one.", "In the study in r²SCAN, the last hole at a charge of +1 is bound hardly more deeply, if at all, than one that traps itself in the perfect crystal, which gains 0.80 eV with its self-interaction avoided. So it may belong or pass to the host, and that charge may not be stable. In our tests on nine oxides of Zn, Cd or main-group metals, DD-RSH-CAM's gap was always wider than the measured one, by 0.7 eV on average. So this gap may be too wide, and levels may lie nearer one edge or both than is given."]}, "run_times": {"this_property": ["Our DFT code, r²SCAN DFPT permittivity and Born charges with their ground state (28 atoms, 54 k-points, further k-points of its own for the field's response): 47 s on 16 vCPUs (AMD EPYC).", "Our DFT code, RPA@r²SCAN dielectric matrix at one q-point with its ground state (28 atoms, 2 k-points, 1,433 empty bands, 150 eV screening cutoff): 47 s on 16 vCPUs (AMD EPYC).", "Our DFT code, DD-RSH-CAM single point (28 atoms, 45 k-points): 2.0 min on 16 vCPUs (AMD EPYC).", "Our DFT code, r²SCAN single point (28 atoms, 24 k-points): 13 s on 4 vCPUs (AMD EPYC).", "Our DFT code, HSE06 single point (28 atoms, 45 k-points): 75 s on 16 vCPUs (AMD EPYC).", "Our DFT code, r²SCAN single point with band energies (28 atoms, 64 k-points, bands at 4 k-points): 26 s on 4 vCPUs (AMD EPYC).", "Our DFT code, r²SCAN DFPT Γ-point phonons, permittivity and Born charges with their ground state (28 atoms, 54 k-points, further k-points of its own for the field's response): 1.9 min on 16 vCPUs (AMD EPYC).", "pydefect, finite-size charge corrections, 19 runs: 2 to 5 s each on 4 vCPUs, summing to 52 s.", "Its runs, timed or not, include those on the perfect crystal, and the semilocal search for the defect's structures."]}}